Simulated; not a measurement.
{"material": "ZrO2 with Sr on 3.12% of the cation sites and compensating vacancies on 1.56% of the O sites, as a (111) film at +1% biaxial strain", "wanted": "its permittivity, stiffness and piezoelectric constants", "series": ["Fluorite oxides with 1 Sr on cation sites and 1 anion vacancy, in a cell of 32 formula units, as a (111) film at +1% strain: the host changes", "ZrO2 with 1 Sr on cation sites and 1 anion vacancy, in a cell of 32 formula units, as a (111) film: the strain changes", "ZrO2 with 1 X on cation sites and 1 anion vacancy, in a cell of 32 formula units, as a (111) film at +1% strain: the element X changes"], "method": "Plane-wave PAW DFT in our DFT code, at 0 K, in a neutral periodic cell of 32 formula units, Zr31SrO63, with a smooth cutoff centred at 570 eV (510 in HSE06). Structures were searched with the learned potential PET-MAD, and relaxed on the forces of r²SCAN+rVV10. The cations are in one fixed quasi-random arrangement. Vacancies and guest anions are on the lowest sites that a search of each stress-free phase found. The search for the tetragonal phase leans against forms in which Hf and Zr lose their eighth bond, so such a form can lie lower. The film is a bulk cell with no surfaces, whose plane is held at this strain from the same composition's stress-free polar phase (positive is tensile). It can stretch and shear out of that plane. The other phases are clamped to that plane, each in the lowest of the orientations that fit it best. One that wasn't found may last in an orientation that fits less well. Values in r²SCAN, PBEsol and LDA are each relaxed again in that functional, on its own lattice. Gaps are between the last filled and the first empty level on four k-points that include Γ, after a search for lower electronic states, and HSE06's are on the r²SCAN+rVV10 structures. Optical permittivities and Born charges are by perturbation theory, on k-points that our DFT code refines. The ions' harmonic response, the stiffness and the Berry phases are by finite differences on the k-point (¼, ¼, ¼).", "definitions": "Permittivities are relative and at fixed strain, stiffnesses are at fixed field, and piezoelectric constants are the proper ones. All are those of one domain, with no part from moving walls, hopping defects or a change of phase. Axes 1, 2 and 3 are x, y and z, which lie along or near each cell's a, b and c. In the polar phase a is the long axis, and c points along the polarisation as counted from the fluorite structure. The tetragonal phase has a cell like the fluorite's, and its fourfold axis is that of its largest shift, which is usually a. d33f is along the normal of the film, with the plane across it clamped. A mean is a third of the trace. Stiffnesses are the slopes of the stress in the strained state, and C13 is that of σ3. The effective polar frequency is that at which one vibration with all the Born charges' strength would give the ions' part of the permittivity. The shifts are means along axis 3, for a field or a strain along it, and linearity is tested only there. Coordinations are Hoppe's effective ones.", "known_errors": ["Mean errors of r²SCAN+rVV10 against measurements at room temperature, with marks that were set beforehand: monoclinic and polar fluorites' static permittivity, 17% on 4 values (mark 25%); bulk yttria-stabilised zirconia's static permittivity, 21% on 4 values (mark 20%) and 44% on 1 change with doping, which misses; doped tetragonal and cubic films' static permittivity, 41% on 6 values (mark 25%), which misses; yttria-stabilised zirconia's optical permittivity, 9% on 1 value (mark 10%).", "For HfO2 and its alloys alone, the sizes were off by these amounts: static permittivity −31 to +145% (8 values).", "For ZrO2 and its alloys alone, the sizes were off by these amounts: static permittivity −11 to +27% (6 values); optical permittivity +9% (1 value).", "Laboratories differ by up to about half on these permittivities. Stiffnesses, piezoelectric constants, strained films and uncompensated vacancies weren't checked against measurements.", "Against denser k-meshes, in one or two doped cells, the semilocal permittivities, stiffnesses and e33 moved by 0.2% at most, and the shears' e by under 2%, but the one k-point splits tetragonal HfO2's two equal principal values by up to 6%.", "In 16 polar cells VASP, along our DFT code's patterns of shifts, differed on average by 2.9% in the ions' part of ε33, 3.7% in e33 and 0.6% in C33.", "In 3 doped hafnias, the standard deviation between two or three quasi-random arrangements was 0 to 2% in the monoclinic phase's mean static permittivity, 1 to 5% in the polar one's, 18 to 39% in the tetragonal one's and 7 to 43% in e33.", "In 5 doped zirconias, the standard deviation between two or three quasi-random arrangements was 0 to 1% in the monoclinic phase's mean static permittivity, 1 to 10% in the polar one's, 2 to 7% in the tetragonal one's and 3 to 32% in e33."], "doubts": ["Some of these results are doubtful; see the notes after them."], "phases": {"polar orthorhombic (Pca2₁)": {"mean_static_permittivity": {"r²SCAN+rVV10": 26.2, "r²SCAN": 27.2, "PBEsol": 27.6, "LDA": 25.7}, "static_permittivity_normal_to_the_film": {"r²SCAN+rVV10": 26.0, "r²SCAN": 26.9, "PBEsol": 27.3, "LDA": 25.6}, "static_permittivity_11_22_33": {"r²SCAN+rVV10": [22.2, 27.6, 28.9], "r²SCAN": [22.8, 28.8, 30.0], "PBEsol": [23.5, 29.6, 29.8], "LDA": [22.0, 27.3, 27.9]}, "mean_optical_permittivity": {"r²SCAN+rVV10": 4.99, "r²SCAN": 4.96, "PBEsol": 5.44, "LDA": 5.42}, "e33_C_per_m2": {"r²SCAN+rVV10": -1.46, "r²SCAN": -1.31, "PBEsol": -1.35, "LDA": -1.54}, "e31_C_per_m2": {"r²SCAN+rVV10": -1.75, "r²SCAN": -2.09, "PBEsol": -1.62, "LDA": -1.11}, "e32_C_per_m2": {"r²SCAN+rVV10": -1.98, "r²SCAN": -1.98, "PBEsol": -1.84, "LDA": -1.76}, "e15_C_per_m2": {"r²SCAN+rVV10": -0.31, "r²SCAN": -0.39, "PBEsol": -0.31, "LDA": -0.19}, "e24_C_per_m2": {"r²SCAN+rVV10": 0.65, "r²SCAN": 0.64, "PBEsol": 0.7, "LDA": 0.72}, "d33f_pm_per_V": {"r²SCAN+rVV10": -2.07, "r²SCAN": -2.34, "PBEsol": -1.87, "LDA": -1.38}, "C11_C22_C33_GPa": {"r²SCAN+rVV10": [328, 357, 357], "r²SCAN": [303, 356, 359], "PBEsol": [319, 347, 347], "LDA": [358, 366, 360]}, "C23_C13_C12_GPa": {"r²SCAN+rVV10": [115, 97, 125], "r²SCAN": [115, 88, 113], "PBEsol": [115, 99, 125], "LDA": [123, 117, 146]}, "C44_C55_C66_GPa": {"r²SCAN+rVV10": [81, 74, 105], "r²SCAN": [79, 67, 100], "PBEsol": [75, 69, 100], "LDA": [80, 78, 109]}, "gap_eV": {"r²SCAN+rVV10": 3.96, "r²SCAN": 4.0, "PBEsol": 3.51, "LDA": 3.48, "HSE06": 5.06}, "lattice_constants_A": {"r²SCAN+rVV10": [5.304, 5.086, 5.122], "r²SCAN": [5.32, 5.097, 5.136], "PBEsol": [5.288, 5.076, 5.109], "LDA": [5.243, 5.042, 5.069]}, "what_explains_them_in_r²SCAN+rVV10": {"angles_deg": [90.7, 90.7, 90.7], "volume_per_cation_site_A3": 34.54, "density_g_per_cm3": 5.895, "by_element": {"Sr": {"coordination": 6.3, "bond_A": 2.45, "bader_charge_e": 1.59, "mean_born_charge_e": 2.64, "shift_against_O_pm_per_MV_per_cm": 1.0, "shift_against_O_pm_per_percent_of_strain": -2.46}, "Zr": {"coordination": 6.6, "bond_A": 2.148, "bader_charge_e": 2.69, "mean_born_charge_e": 5.34, "shift_against_O_pm_per_MV_per_cm": 1.02, "shift_against_O_pm_per_percent_of_strain": -1.1}, "O": {"coordination": 3.3, "bond_A": 2.149, "bader_charge_e": -1.35, "mean_born_charge_e": -2.67}}, "mean_stress_in_the_plane_GPa": 3.2, "anions'_mean_polar_shift_A": 0.271, "vacancies'_and_guest_anions'_sites": [{"what": "anion vacancy", "bonded_sites": ["Sr", "Zr", "Zr"], "nearest_dopant_A": 2.0}], "effective_polar_frequency_per_cm": 291, "ions'_part_of_the_permittivity_33": {"linear": 24.0, "between fields of ±1 MV/cm": 24.0}, "with_the_ions_clamped": {"e33_C_per_m2": 0.61, "C33_GPa": 404}, "ions'_part_of_e33_C_per_m2": {"linear": -2.07, "between strains of ±0.5%": -2.07}}}, "tetragonal (P4₂/nmc)": {"orientation": "It has its fourfold axis at about 55° to the film's normal.", "mean_static_permittivity": {"r²SCAN+rVV10": 49.1, "r²SCAN": 38.9, "PBEsol": 39.4, "LDA": 44.5}, "static_permittivity_normal_to_the_film": {"r²SCAN+rVV10": 36.1, "r²SCAN": 35.0, "PBEsol": 36.4, "LDA": 34.5}, "static_permittivity's_principal_values": {"r²SCAN+rVV10": [20.8, 45.5, 81.1], "r²SCAN": [21.4, 44.7, 50.6], "PBEsol": [23.9, 46.4, 48.0], "LDA": [22.1, 44.0, 67.5]}, "mean_optical_permittivity": {"r²SCAN+rVV10": 5.01, "r²SCAN": 4.96, "PBEsol": 5.44, "LDA": 5.49}, "gap_eV": {"r²SCAN+rVV10": 4.41, "r²SCAN": 4.48, "PBEsol": 3.96, "LDA": 3.83, "HSE06": 5.55}, "lattice_constants_A": {"r²SCAN+rVV10": [5.228, 5.122, 5.118], "r²SCAN": [5.249, 5.128, 5.134], "PBEsol": [5.209, 5.11, 5.106], "LDA": [5.15, 5.073, 5.069]}, "share_of_Hf_and_Zr_with_eight_bonds_of_those_that_vacancies_allow": {"r²SCAN+rVV10": 0.81, "r²SCAN": 0.48, "PBEsol": 0.52, "LDA": 0.88}, "what_explains_them_in_r²SCAN+rVV10": {"angles_deg": [90.4, 91.6, 91.1], "volume_per_cation_site_A3": 34.24, "density_g_per_cm3": 5.946, "by_element": {"Sr": {"coordination": 7.5, "bond_A": 2.487, "bader_charge_e": 1.6, "mean_born_charge_e": 2.59, "shift_against_O_pm_per_MV_per_cm": 4.6}, "Zr": {"coordination": 6.4, "bond_A": 2.148, "bader_charge_e": 2.69, "mean_born_charge_e": 5.4, "shift_against_O_pm_per_MV_per_cm": 2.75}, "O": {"coordination": 3.2, "bond_A": 2.152, "bader_charge_e": -1.35, "mean_born_charge_e": -2.7}}, "mean_stress_in_the_plane_GPa": 2.4, "anions'_mean_tetragonal_shift_along_a_b_c_A": [0.24, 0.01, 0.0], "vacancies'_and_guest_anions'_sites": [{"what": "anion vacancy", "bonded_sites": ["Sr", "Zr", "Zr", "Zr"], "nearest_dopant_A": 2.1}], "effective_polar_frequency_per_cm": 203, "ions'_part_of_the_permittivity_33": {"linear": 57.1, "between fields of ±1 MV/cm": 66.1}}}, "monoclinic (P2₁/c)": {"orientation": "It has its long axis (when stress-free) at about 55° to the film's normal, its twofold axis at about 55° to the film's normal and the normal within its obtuse angle.", "mean_static_permittivity": {"r²SCAN+rVV10": 21.5, "r²SCAN": 21.8, "PBEsol": 22.1, "LDA": 20.8}, "static_permittivity_normal_to_the_film": {"r²SCAN+rVV10": 23.1, "r²SCAN": 23.5, "PBEsol": 23.7, "LDA": 22.0}, "static_permittivity's_principal_values": {"r²SCAN+rVV10": [19.4, 21.6, 23.4], "r²SCAN": [19.2, 22.4, 23.8], "PBEsol": [19.5, 22.7, 24.2], "LDA": [18.9, 21.0, 22.6]}, "mean_optical_permittivity": {"r²SCAN+rVV10": 5.0, "r²SCAN": 4.96, "PBEsol": 5.44, "LDA": 5.43}, "gap_eV": {"r²SCAN+rVV10": 4.03, "r²SCAN": 4.11, "PBEsol": 3.56, "LDA": 3.49, "HSE06": 5.12}, "lattice_constants_A": {"r²SCAN+rVV10": [5.123, 5.327, 4.965], "r²SCAN": [5.144, 5.338, 4.976], "PBEsol": [5.111, 5.319, 4.95], "LDA": [5.06, 5.283, 4.914]}, "what_explains_them_in_r²SCAN+rVV10": {"angles_deg": [89.7, 94.7, 90.0], "volume_per_cation_site_A3": 33.76, "density_g_per_cm3": 6.031, "by_element": {"Sr": {"coordination": 5.8, "bond_A": 2.416, "bader_charge_e": 1.59, "mean_born_charge_e": 2.7, "shift_against_O_pm_per_MV_per_cm": 0.82}, "Zr": {"coordination": 6.6, "bond_A": 2.132, "bader_charge_e": 2.67, "mean_born_charge_e": 5.29, "shift_against_O_pm_per_MV_per_cm": 0.59}, "O": {"coordination": 3.3, "bond_A": 2.131, "bader_charge_e": -1.34, "mean_born_charge_e": -2.65}}, "mean_stress_in_the_plane_GPa": -4.4, "vacancies'_and_guest_anions'_sites": [{"what": "anion vacancy", "bonded_sites": ["Sr", "Zr", "Zr"], "nearest_dopant_A": 2.1}], "effective_polar_frequency_per_cm": 334, "ions'_part_of_the_permittivity_33": {"linear": 17.0, "between fields of ±1 MV/cm": 17.0}}}}, "changes": {"from": "ZrO2 with Sr on 3.12% of the cation sites and compensating vacancies on 1.56% of the O sites, as a (111) film at 0% biaxial strain", "the polar phase's static permittivity normal to the film": {"r²SCAN+rVV10": 0.4, "r²SCAN": 0.4, "PBEsol": 0.3, "LDA": 0.4, "methods_agree_on_the_sign": "too close to tell"}, "the polar phase's e33, in C/m²": {"r²SCAN+rVV10": 0.15, "r²SCAN": 0.09, "PBEsol": 0.14, "LDA": 0.22, "methods_agree_on_the_sign": "yes"}, "the polar phase's d33 with its plane clamped, in pm/V": {"r²SCAN+rVV10": 0.79, "r²SCAN": 0.77, "PBEsol": 0.85, "LDA": 0.97, "methods_agree_on_the_sign": "yes"}, "the tetragonal phase's static permittivity normal to the film, with its fourfold axis at about 55° to the film's normal": {"r²SCAN+rVV10": -14.1, "r²SCAN": -16.4, "PBEsol": -14.1, "LDA": -8.5, "methods_agree_on_the_sign": "yes"}}, "r²SCAN+rVV10_structure_of_the_polar_phase": {"cell_A": [[10.608, -0.061, -0.071], [-0.061, 10.172, -0.071], [-0.061, -0.061, 10.243]], "fractional_positions": {"Sr": "0.9998 0.0095 0.0021", "Zr": "0.9823 0.9895 0.5014; 0.0130 0.7592 0.7530; 0.0132 0.7569 0.2481; 0.9833 0.4858 0.9972; 0.9816 0.4957 0.5037; 0.0142 0.2605 0.7434; 0.0074 0.2674 0.2678; 0.7665 0.9904 0.7498; 0.7652 0.9909 0.2501; 0.7395 0.7610 0.0016; 0.7342 0.7589 0.5006; 0.7638 0.4913 0.7515; 0.7643 0.4943 0.2483; 0.7305 0.2559 0.0001; 0.7302 0.2551 0.4995; 0.4849 0.9872 0.0000; 0.4823 0.9882 0.5012; 0.5164 0.7567 0.7498; 0.5146 0.7577 0.2498; 0.4893 0.4940 0.9992; 0.4832 0.4908 0.4980; 0.5152 0.2567 0.7475; 0.5132 0.2568 0.2497; 0.2635 0.9863 0.7542; 0.2631 0.9888 0.2545; 0.2362 0.7543 0.9999; 0.2320 0.7573 0.5007; 0.2654 0.4950 0.7462; 0.2637 0.4914 0.2464; 0.2525 0.2615 0.9879; 0.2358 0.2552 0.4980", "O": "0.8624 0.8531 0.8699; 0.8836 0.8557 0.6242; 0.8632 0.8581 0.3777; 0.8768 0.8453 0.1318; 0.9328 0.5881 0.8232; 0.8159 0.5925 0.5733; 0.9307 0.5909 0.3252; 0.8159 0.5861 0.0687; 0.8628 0.3527 0.8748; 0.8830 0.3585 0.6239; 0.8617 0.3571 0.3766; 0.8892 0.3548 0.1269; 0.9253 0.0973 0.7944; 0.8116 0.0869 0.5587; 0.9356 0.0895 0.3141; 0.8070 0.1007 0.0808; 0.6142 0.8930 0.8763; 0.6328 0.8921 0.6244; 0.6122 0.8920 0.3754; 0.6332 0.8946 0.1245; 0.6811 0.6566 0.8208; 0.5662 0.6578 0.5702; 0.6812 0.6577 0.3211; 0.5688 0.6592 0.0732; 0.6135 0.3932 0.8731; 0.6337 0.3918 0.6242; 0.6122 0.3929 0.3743; 0.6359 0.3914 0.1245; 0.6760 0.1552 0.8224; 0.5649 0.1565 0.5726; 0.6782 0.1581 0.3212; 0.5561 0.1594 0.0708; 0.3681 0.8542 0.8758; 0.3827 0.8573 0.6271; 0.3632 0.8542 0.3764; 0.3876 0.8588 0.1256; 0.4327 0.5932 0.8231; 0.3176 0.5925 0.5718; 0.4301 0.5895 0.3190; 0.3169 0.5856 0.0704; 0.3684 0.3599 0.8673; 0.3856 0.3561 0.6199; 0.3602 0.3566 0.3694; 0.3895 0.3586 0.1203; 0.4228 0.0974 0.8300; 0.3146 0.0913 0.5749; 0.4289 0.0919 0.3250; 0.2944 0.0890 0.0738; 0.1269 0.8800 0.8696; 0.1314 0.8951 0.6238; 0.1124 0.8909 0.3768; 0.1440 0.8744 0.1337; 0.1798 0.6504 0.8240; 0.0676 0.6584 0.5758; 0.1822 0.6534 0.3261; 0.0724 0.6418 0.0798; 0.1183 0.3901 0.8757; 0.1362 0.3921 0.6233; 0.1130 0.3980 0.3768; 0.1332 0.3520 0.1230; 0.1697 0.1489 0.8346; 0.0652 0.1630 0.5636; 0.1760 0.1564 0.3187"}}, "notes_on_the_results": {"doubts": ["In r²SCAN and PBEsol the tetragonal cell has distorted with the cell's own period, and only 48 to 52% of the Hf and Zr that could have eight bonds keep them. That can halve its permittivity. The other methods are in a less distorted form."]}, "run_times": ["one phase's search with PET-MAD, and its r²SCAN+rVV10 relaxations in our DFT code, 3 runs (95 atoms): 446 to 555 s each on 4 vCPUs (AMD EPYC).", "one phase's search with PET-MAD, and its r²SCAN+rVV10 relaxations in our DFT code, 3 runs (95 atoms): 570 to 1,305 s each on 8 vCPUs (AMD EPYC, Intel Xeon).", "one phase's r²SCAN+rVV10 relaxations in our DFT code as a clamped film, with starts and steps from PET-MAD, 3 runs (95 atoms): 133 to 647 s each on 8 vCPUs (Intel Xeon).", "r²SCAN+rVV10 relaxations and responses to fields and strains, for 3 phases, in our DFT code (95 atoms): 3,820 s on 16 vCPUs (Intel Xeon 6975P-C).", "the phases relaxed again in r²SCAN, in our DFT code, with steps from PET-MAD (95 atoms): 238 s on 8 vCPUs (AMD EPYC).", "r²SCAN relaxations and responses to fields and strains, for 3 phases, in our DFT code (95 atoms): 2,283 s on 16 vCPUs (Intel Xeon 6975P-C).", "the phases relaxed again in PBEsol, in our DFT code, with steps from PET-MAD (95 atoms): 168 s on 8 vCPUs (Intel Xeon).", "PBEsol relaxations and responses to fields and strains, for 3 phases, in our DFT code (95 atoms): 1,271 s on 16 vCPUs (AMD EPYC).", "the phases relaxed again in LDA, in our DFT code, with steps from PET-MAD (95 atoms): 155 s on 8 vCPUs (Intel Xeon).", "LDA relaxations and responses to fields and strains, for 3 phases, in our DFT code (95 atoms): 1,570 s on 16 vCPUs (AMD EPYC 9755).", "HSE06 single points in our DFT code, with a search for lower electronic states (95 atoms): 2,352 s on 16 vCPUs (AMD EPYC 9755)."]}